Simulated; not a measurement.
{"formula": "Pd6Cu5Sn", "space_group": "Cmmm", "property": "Bader charges", "method": {"name": "r²SCAN, with Bader's analysis of the density", "program": "our DFT code", "known_error": "In our tests on over 100 crystals, our DFT code's and VASP's mean charges of an element differed by 0.01 e in the median, and by about 0.3 e at most, in perchlorates, where our DFT code's match a calculation with all the electrons."}, "notes": ["A Bader charge is not an oxidation state: in a salt it's usually smaller, and in an alloy it also counts how the atoms share the space.", "Our own script averages the atoms' charges, and gives any maximum of the density on a bond between two like atoms of a non-metal or metalloid to those atoms.", "Electrons between the atoms, as in an electride, count as an atom's unless the density has a maximum there.", "The values leave out spin–orbit coupling."], "values": {"mean_charges_e": {"Pd": -0.33, "Cu": 0.23, "Sn": 0.87}, "mean_basin_volumes_Å3": {"Pd": 16.0, "Cu": 11.2, "Sn": 14.5}}, "structure": {"cell": {"a": 4.289, "b": 12.827, "c": 6.055}, "sites": [["Pd", "4k", 0, 0, 0.2424], ["Pd", "8n", 0, 0.3311, 0.2445], ["Cu", "2b", 0.5, 0, 0], ["Cu", "4i", 0, 0.1663, 0], ["Cu", "4j", 0, 0.1705, 0.5], ["Sn", "2c", 0.5, 0, 0.5]], "relaxed_in": "r²SCAN", "starting_structure": "a calculated one from the Open Quantum Materials Database"}, "ground_state": {"method": "r²SCAN", "program": "our DFT code", "energy_above_hull_meV_per_atom": 0, "magnetic_order": "none"}, "run_times": {"this_property": ["Our DFT code, r²SCAN single point with Bader charges (12 atoms, 540 k-points): 68 s on 4 vCPUs (AMD EPYC)."]}}